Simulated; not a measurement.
{"formula": "BaGeTeO6", "space_group": "P312", "property": "point defect", "of": {"defect": "F on O's site"}, "method": {"name": "HSE06 supercell at one k-point, with the atoms held where r²SCAN left them after a search in PBEsol, and corrected for its size", "program": "VASP 6.6.1, with our DFT code for the band gap and the permittivities, and pydefect 0.10.1 for the correction"}, "notes": ["Charges from +1 to −1 were calculated, in a supercell of 72 atoms whose images lie 10.2 Å apart. There, at one mean-value k-point, away from Γ, VASP relaxed eleven defect structures with PBEsol, and then, with r²SCAN, the best at each charge that the defect held. A relaxation stops, often at its first step in the second functional, once it is predicted to gain under 4 meV more in the first or 8 meV in the second, and that gain is counted. One that runs out of steps may have up to 50 meV left. The size correction (after Kumagai and Oba) uses a static permittivity of 7.8 to 10.6 by axis.", "VASP then ran HSE06 on three of the defect's structures and on the perfect cell, with the atoms held. Those are the states that were stable in r²SCAN or might become so, and the hybrid hasn't tested any other charge. The valence-band top is the perfect cell's highest level, moved by r²SCAN's step from its k-point to the true top, and the gap of 5.0 eV is HSE06's by our DFT code. These values leave out spin–orbit coupling, which hardly changes the ground state's gap.", "Only the nearest neighbours are listed, so longer bonds may be left out.", "The remaining notes are on the crystal's structure and ground state.", "The gap in r²SCAN is typically 20 to 30% too narrow, by our tests."], "caution": "Some of these results are doubtful; see the notes after them.", "structure": {"cell": {"a": 5.11, "c": 5.848}, "sites": [["Ba", "1a", 0, 0, 0], ["Ge", "1d", "1/3", "2/3", 0.5], ["Te", "1f", "2/3", "1/3", 0.5], ["O", "6l", 0.0039, 0.3885, 0.6856]], "relaxed_in": "r²SCAN", "starting_structure": "a calculated one, made by putting other elements into a structure from the Materials Project or the Crystallography Open Database and relaxing it with the learned potential PET-OMat"}, "values": {"host_band_gap_eV": 5.03, "stable_charges": [1, -1], "further_charges_may_be_stable": true, "transition_levels": [{"charges": "+1/-1", "above_valence_band_eV": 3.74, "below_conduction_band_eV": 1.28}]}, "ground_state": {"method": "r²SCAN", "program": "our DFT code", "energy_above_hull_meV_per_atom": 0, "magnetic_order": "none"}, "notes_on_the_results": {"notes": ["As the Fermi level rises through the gap, the defect's charge goes from +1 to −1. (+1/−1) lies 3.74 eV above the valence-band top and 1.28 eV below the conduction-band bottom. It takes more than one electron at once, but there the charge 0 lies 0.05 eV higher, so near that a negative U isn't shown.", "Counting from the valence-band top, the study from r²SCAN's energies, in the same gap, has (+1/−1) at 3.76 eV.", "At a charge of +1, it has 1 Te at 2.08 Å, 1 Ge at 2.16 Å, 1 O at 2.45 Å and 1 Ba at 2.74 Å, where O had 1 Ge at 1.91 Å, 1 Te at 1.93 Å, 1 O at 2.46 Å and 1 Ba at 2.70 Å. At a charge of −1, it has 1 Ge at 1.92 Å and 1 Ba at 2.56 Å, where O had 1 Ge at 1.91 Å, 1 Te at 1.93 Å and 1 Ba at 2.70 Å (of which 1 Te is now 2.64 Å away), and lies 0.8 Å off the site.", "HSE06 often makes so wide a gap too narrow, by a few tenths of an eV or, in the widest, by over 2 eV, so levels may lie further from one edge or both than is given, and one just inside the true gap may be missed.", "Another form of this crystal is 3 meV per atom lower, so this one may be unstable to a distortion that this supercell can't hold."], "on_the_method": {"known_error": "Twenty donors' levels were 0.13 eV from measured ones on average, but the eight deeper than 0.1 eV were 0.3 off and the worst 1.2."}}, "run_times": {"this_property": ["Our DFT code, r²SCAN single point (9 atoms, 81 k-points): 8 s on 4 vCPUs (Intel Xeon).", "Our DFT code, HSE06 single point with band energies (9 atoms, 4×4×4 k-mesh, bands at 1 k-point): 23 s on 16 vCPUs (AMD EPYC).", "Our DFT code, r²SCAN single point with band energies (9 atoms, 180 k-points, bands at 4 k-points): 15 s on 4 vCPUs (AMD EPYC).", "Our DFT code, r²SCAN DFPT Γ-point phonons, permittivity and Born charges with their ground state (9 atoms, 81 k-points, further k-points of its own for the field's response): 20 s on 16 vCPUs (AMD EPYC).", "pydefect, finite-size charge corrections, 12 runs: 2 to 3 s each on 4 vCPUs, summing to 26 s.", "Its runs, timed or not, include those on the perfect crystal, and the semilocal search for the defect's structures."]}}